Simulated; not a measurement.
{"formula": "Hf2Fe12P7", "space_group": "P-6", "property": "magnetic ground state among collinear orders", "method": {"name": "r²SCAN", "program": "dft", "known_error": "On metals of V to Ni other than oxides and halides in our tests, it told rightly whether a magnet has a net moment or is an antiferromagnet in 82 of 96, made strong magnets' net moments 14% too large on average, and gave moments to 13 of 22 that have no magnetic order. Its competing phases and elements may have used one too. Put on one zero, their energies agreed within 0.13 meV per atom in nine of ten, but about one magnetic run in fifty ended in another state."}, "notes": ["The moments are spins alone, and a site's is that within a sphere whose radius is about 0.4 of its atom's shortest bond.", "A label such as Hf2 counts that element's sites, in the structure's order.", "The values with spin–orbit coupling rest on a further run, with no atom moved and the spins started along c. All the others leave it out.", "Moments that are too large can reverse the polarisation's sign, as they do in iron.", "r²SCAN puts the magnetic metals Cr, Fe and Co too low in energy beside many of their compounds, so one that has been made can seem unstable, most of all where that element is among its competing phases.", "In our tests r²SCAN made most magnetic metals' net moments too large, a few by over half. A weak moment can be several times too large, and even a large one may not be real."], "caution": "Some of these results are doubtful; see the notes after them.", "values": {"magnetic_order": "ferrimagnetic", "kind_of_order_is_decided_in_this_method": false, "net_moment_μB_per_formula_unit": 0.31, "magnetisation_T": 0.015, "site_moments_μB": {"Hf2": -0.06, "Fe1": 0.9, "Fe2": 1.28, "Fe3": 0.22, "Fe4": -2.3, "P2": -0.03}, "spin_polarisation_at_fermi_level_percent": -55, "with_spin_orbit": {"sizes_of_spin_moments_μB": {"Fe": {"from": 0.22, "to": 2.3}}, "net_spin_moment_μB_per_formula_unit": 0.27}, "without_it_on_the_same_k_points": {"sizes_of_spin_moments_μB": {"Fe": {"from": 0.22, "to": 2.3}}, "net_spin_moment_μB_per_formula_unit": 0.27}, "list_of_orders": [{"order": "spins opposed in all of the Fe2–Fe4 pairs at 2.67 Å (1.0 to 2.3 μB on only 3/4 of the Fe)", "energy_meV_per_magnetic_atom": -0.4}, {"order": "the ground state's order (spins opposed in none of the Fe2–Fe3 pairs at 2.52 Å, all of the Fe3–Fe4 pairs at 2.60 Å and all of the Fe2–Fe4 pairs at 2.67 Å)", "energy_meV_per_magnetic_atom": 0}, {"order": "spins opposed in all of the Fe2–Fe3 pairs at 2.52 Å, all of the Fe3–Fe4 pairs at 2.60 Å and 2/3 of the Fe2–Fe4 pairs at 2.67 Å (0.3 to 2.4 μB on only 5/6 of the Fe)", "energy_meV_per_magnetic_atom": 36}]}, "structure": {"cell": {"a": 8.82, "c": 3.616}, "sites": [["Hf", "1a", 0, 0, 0], ["Hf", "1d", "1/3", "2/3", 0.5], ["Fe", "3j", 0.0934, 0.3938, 0], ["Fe", "3j", 0.3848, 0.2113, 0], ["Fe", "3k", 0.0522, 0.7694, 0.5], ["Fe", "3k", 0.5448, 0.1164, 0.5], ["P", "1e", "2/3", "1/3", 0], ["P", "3j", 0.0857, 0.6364, 0], ["P", "3k", 0.2562, 0.043, 0.5]], "relaxed_in": "r²SCAN", "starting_structure": "a calculated one from the Materials Cloud three-dimensional crystals database, as copied in the data set Massive Atomic Diversity"}, "ground_state": {"method": "r²SCAN", "program": "dft", "energy_above_hull_meV_per_atom": 8}, "notes_on_the_results": {"notes": ["By their coarse meshes of k-points, the list's energies can be several meV off.", "The polarisation is averaged over about 0.1 eV, and is negative since it favours the minority spin.", "The magnetic order is undecided, since the lowest states are too close to rank with confidence. One of them has opposed spins and no net moment, and the values are for another. Spins are parallel out to 2.40 Å, and opposed in all of the Fe2–Fe4 pairs at 2.67 Å and in all of the Fe1–Fe4 pairs at 2.71 Å. That leaves out the Fe atoms with smaller moments.", "No state is clearly lower than this one, of those found from 84 collinear starts. The list's distances and energies, per magnetic atom, are from rougher runs with fewer k-points, on the structure relaxed from parallel spins. With the two compared states relaxed and with the full k-points, this state lies 82 meV per magnetic atom below parallel spins. The list leaves out further states, from +36 up. The atoms that count as magnetic here are 3/4 of the Fe."]}}